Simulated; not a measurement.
{"formula": "Co2Rh3", "space_group": "C2/m", "property": "relaxed structure and formation energy", "method": {"name": "r²SCAN", "program": "dft", "known_error": "On magnetic metals in our tests, it missed measured formation enthalpies by 0.08 eV per atom and volumes by 2% on average. Its competing phases and elements may have used any of our builds. Put on one zero, their energies agreed within 0.13 meV per atom in nine of ten, but about one magnetic run in fifty ended in another state."}, "notes": ["A learned potential took the relaxation's first steps, and DFT finished it. No distortion of lower symmetry was looked for, except any that an order of spins or orbitals brings, so the crystal may be unstable against one.", "The hull is built from a list of measured and predicted phases of these elements, in the same method. Most of those were relaxed by a learned potential and then loosely by DFT, which in a few left the potential's cell as it was.", "In our tests the cohesive energies of 22 transition metals missed by 0.4 eV per atom on average, and a compound carries its elements' errors in proportion.", "The states at the Fermi level are averaged over about 0.1 eV.", "A label such as Rh1 counts that element's sites, in the structure's order.", "The formation energy is relative to ferromagnetic fcc Co (lower in r²SCAN than its usual form) and fcc Rh.", "Our list of phases has no other structure of this formula, so none was compared.", "r²SCAN puts the magnetic metals Cr, Fe and Co too low in energy beside many of their compounds, so one that has been made can seem unstable, most of all where that element is among its competing phases. In our tests, the formation energies of CoSb, Co₂P, Zr₂Co, HfCo₂, FeGe, FeSi and Cr₃Si lay about 0.1 to 0.2 eV per atom above measured ones, but those of Pt's alloys with Cr or Fe (CrPt₃, FePt, FePt₃ and Fe₃Pt) lay about as far below.", "The calculation leaves out spin–orbit coupling, which is strong on Rh, and can change or remove the moments, and with them the order and any gap.", "r²SCAN can give a metal moments that are too large, or that the real one lacks, and can choose the wrong order."], "values": {"formation_energy_eV_per_atom": 0.035, "energy_above_hull_meV_per_atom": 57, "cohesive_energy_eV_per_atom": 5.12, "band_gap_eV": 0.0, "states_at_fermi_level_per_eV_per_atom": 1.12, "unenhanced_sommerfeld_coefficient_mJ_per_K2_per_mol_of_atoms": 2.63, "density_g_per_cm3": 11.02, "volume_Å3_per_atom": 12.86, "magnetic_order": "ferromagnetic", "kind_of_order_is_decided_in_this_method": true, "net_moment_μB_per_formula_unit": 6.18, "dimensions_of_bonding": 3, "is_polar": false, "nearest_neighbours_Å": {"Co–Co": 2.51, "Co–Rh": 2.54}, "neighbours": {"Co": "5 Co (2 at 2.51, 2 at 2.66 and 1 at 2.77 Å) and 7 Rh at 2.54 to 2.62 Å [cuboctahedron]", "Rh1": "4 Co at 2.62 Å and 8 Rh (2 at 2.66 and 6 at 2.68 Å) [cuboctahedron]", "Rh2": "5 Co (2 at 2.54, 1 at 2.59 and 2 at 2.60 Å) and 7 Rh (2 at 2.66, 3 at 2.68 and 2 at 2.78 Å) [cuboctahedron]"}, "lowest_mixture_of_other_formulas": [{"formula": "Co7Rh6", "space_group": "R-3m", "share_of_atoms": 0.743, "formation_energy_eV_per_atom": -0.029, "structure_is_from": "our own calculations"}, {"formula": "Rh", "share_of_atoms": 0.257}], "energy_above_that_mixture_meV_per_atom": 57}, "structure": {"cell": {"a": 8.758, "b": 2.661, "c": 6.454, "beta": 121.26}, "sites": [["Co", "4i", 0.3917, 0, 0.5976], ["Rh", "2a", 0, 0, 0], ["Rh", "4i", 0.1897, 0, 0.7815]], "relaxed_in": "r²SCAN", "before_relaxation": {"source": "a calculated one from the Alexandria database", "space_group": "C2/m", "cell": {"a": 8.808, "b": 2.684, "c": 6.464, "beta": 121.34}, "sites": [["Co", "4i", 0.392, 0, 0.5958], ["Rh", "2a", 0, 0, 0], ["Rh", "4i", 0.1906, 0, 0.784]]}}, "run_times": {"relaxation_and_ground_state": ["The learned potential PET-OMat, first guess at the structure, which DFT may not use (5 atoms): 10 s on 4 vCPUs (AMD EPYC).", "r²SCAN single point, 10 runs (5 atoms): from 5 s (144 k-points, spin-polarised) to 25 s (525 k-points, spin-polarised, light settings) on 4 vCPUs, summing to 2.1 min.", "r²SCAN single point, 14 runs (spin-polarised): from 6 s (10 atoms, 324 k-points, light settings) to 32 s (20 atoms, 180 k-points, light settings) on 16 vCPUs, summing to 3.2 min.", "r²SCAN relaxation, 6 runs (spin-polarised): from 13 s (5 atoms, 675 k-points, 6 steps) to 82 s (20 atoms, 160 k-points, 7 steps) on 16 vCPUs (AMD EPYC), summing to 3.2 min.", "r²SCAN single point with band energies, 2 runs (5 atoms, 1,800 k-points, bands at 442 k-points, spin-polarised): 33 to 56 s each on 16 vCPUs (Intel Xeon).", "Together these used 2.2 vCPU-hours."]}}